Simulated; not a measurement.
{"material": "amorphous Ni₈₂B₆P₆Si₆", "nominal_atomic_percent": {"B": 6.0, "Ni": 82.0, "P": 6.0, "Si": 6.0}, "how_its_cells_were_made": "The learned potential PET-MAD-S 1.6 cooled 6 melts of about 100 atoms (starting temperature 2400 to 2600 K) at 67 to 71 K/ps, with its pressure corrected to DFT's, to 45% of their starting temperature, and then to 300 K in a few ps. VASP, in r²SCAN at one k-point, with collinear spin from a ferromagnetic start, then relaxed each glass's atoms and volume at 0 K. So fast a quench leaves more disorder than a real glass has, and the composition may really crystallise or unmix.", "cell": "Number 2 of 6. One cell's values scatter about the glass's.", "atoms_in_the_cell": {"B": 6, "Ni": 82, "P": 6, "Si": 6}, "structure": {"method": "A learned potential's quench, relaxed in r²SCAN by VASP.", "cubic_cell_side_angstrom": 10.144, "positions_angstrom": {"B": [[5.65, 3.1, 9.28], [9.09, 0.55, 5.42], [10.13, 3.5, 2.42], [7.04, 9.93, 7.86], [0.92, 9.83, 1.71], [6.08, 1.02, 4.09]], "Ni": [[6.71, 0.42, 9.73], [0.98, 7.08, 1.54], [6.7, 4.44, 8.3], [5.68, 1.92, 5.81], [2.6, 8.83, 1.19], [1.76, 0.96, 0.23], [7.7, 7.16, 2.87], [3.03, 3.19, 9.73], [6.75, 5.0, 2.37], [3.51, 9.35, 9.23], [0.45, 8.92, 0.01], [0.62, 5.26, 0.09], [4.23, 5.22, 6.7], [2.0, 7.14, 9.4], [4.51, 3.09, 7.71], [5.32, 5.59, 4.3], [4.73, 9.89, 5.16], [5.07, 0.35, 7.63], [0.92, 0.14, 8.23], [0.28, 0.41, 3.96], [8.47, 5.03, 9.74], [2.79, 5.31, 0.84], [5.99, 1.41, 2.02], [7.88, 8.19, 6.98], [6.38, 4.15, 5.99], [2.07, 2.81, 4.2], [6.22, 6.41, 6.87], [4.74, 5.09, 9.4], [3.81, 4.01, 2.83], [0.38, 4.96, 5.15], [9.37, 1.07, 9.7], [9.68, 7.0, 8.64], [7.08, 0.03, 5.78], [2.82, 5.16, 4.71], [4.25, 7.33, 0.33], [6.57, 6.46, 0.44], [8.68, 8.8, 4.58], [0.5, 4.97, 7.91], [0.84, 1.54, 6.17], [4.94, 9.51, 1.01], [4.63, 1.44, 9.86], [6.75, 1.98, 7.9], [1.81, 3.1, 1.62], [8.44, 9.02, 9.17], [9.99, 7.12, 6.16], [8.93, 7.18, 0.73], [9.83, 2.74, 4.2], [0.98, 2.62, 8.61], [7.16, 8.69, 1.07], [9.13, 5.19, 1.98], [2.21, 3.68, 6.65], [2.92, 9.22, 6.87], [8.16, 2.44, 5.89], [8.05, 1.1, 3.72], [9.87, 6.84, 3.63], [3.94, 9.13, 3.15], [3.11, 6.76, 2.79], [9.8, 3.22, 0.41], [6.25, 3.12, 3.81], [8.49, 5.2, 6.82], [4.22, 1.66, 3.73], [6.49, 9.47, 3.18], [6.21, 7.88, 4.82], [0.5, 9.36, 5.97], [1.25, 5.02, 2.84], [2.1, 6.52, 6.79], [10.08, 1.45, 1.94], [2.88, 1.31, 8.23], [8.81, 0.58, 7.4], [8.83, 3.1, 8.25], [6.03, 8.34, 8.91], [9.33, 9.06, 2.25], [7.41, 2.7, 0.03], [1.51, 8.62, 3.4], [3.77, 7.48, 5.13], [3.33, 1.61, 6.05], [5.37, 3.5, 1.04], [5.42, 7.4, 2.53], [2.29, 0.78, 2.6], [8.2, 4.56, 4.26], [4.03, 7.16, 8.1], [8.15, 3.02, 2.26]], "P": [[7.51, 6.64, 8.62], [1.08, 8.23, 7.76], [4.8, 5.57, 1.58], [10.05, 3.42, 6.51], [1.6, 6.88, 4.66], [3.76, 2.04, 1.6]], "Si": [[7.97, 6.6, 5.12], [8.03, 0.67, 1.4], [2.68, 5.05, 8.52], [5.24, 8.45, 6.75], [4.26, 3.53, 5.14], [2.42, 0.08, 4.78]]}}, "density": {"method": "The volume that VASP's r²SCAN gave after the learned potential's quench.", "known_error": "Against 31 measured amorphous metals it was 3% high on average, and its root-mean-square error in a change was 9%.", "g_per_cm3": 8.32}}